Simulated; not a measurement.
{"formula": "PdAuBi4", "space_group": "I4/mcm", "property": "plasma frequency and Fermi velocity", "method": {"name": "r²SCAN+rVV10", "program": "The DFT code and BoltzTraP2 26.3.1", "known_error": "In our tests on 28 metals, its plasma frequencies missed the measured ones by 13% in the median and were mostly too high, most of all in the magnets Fe and FeSn, at 1.7 and 2.6 times the measured."}, "notes": ["BoltzTraP2 interpolated the bands from 1221 irreducible k-points. The sums over the Fermi surface are at 300 K, without spin–orbit coupling. The plasma frequency is Drude's, unscreened. All electrons are taken to have one mean free path λ, which isn't calculated. Correlations that make electrons heavier are left out."], "values": {"plasma_frequency_eV": 4.32, "rms_fermi_velocity_1e5_m_per_s": 6.68, "resistivity_times_mean_free_path_1e-16_ohm_m2": 18.6, "lowest_plasma_frequency_eV": 4.29, "highest_plasma_frequency_eV": 4.36, "resistivity_times_mean_free_path_along_best_axis_1e-16_ohm_m2": 18.5, "resistivity_times_mean_free_path_along_worst_axis_1e-16_ohm_m2": 18.8}, "structure": {"cell": {"a": 6.95, "c": 12.638}, "sites": [["Pd", "4a", 0, 0, 0.25], ["Au", "4c", 0, 0, 0], ["Bi", "16l", 0.1633, 0.6633, 0.1304]], "relaxed_in": "r²SCAN+rVV10", "starting_structure": "a calculated one from the Alexandria database"}, "ground_state": {"method": "r²SCAN+rVV10", "program": "dft", "energy_above_hull_meV_per_atom": 82, "magnetic_order": "none"}, "notes_on_the_results": {"notes": ["The plasma frequency is 4.29 eV in the ab plane and 4.36 along c, with a root mean square of 4.32. On their own k-mesh, these sums have 0.41 states per eV and atom at the Fermi level.", "The resistivity times λ is 18.5 × 10⁻¹⁶ Ω m² in the ab plane and 18.8 along c, with a harmonic mean of 18.6.", "The remaining notes are on the crystal's structure and ground state.", "Another structure of this formula, one from Alexandria in space group P2_1/c, lies 64 meV per atom below the crystal."]}, "run_times": {"this_property": ["r²SCAN+rVV10 single point with band energies, 10 runs (12 atoms, 144 k-points): from 13 s (bands at 30 k-points) to 50 s (bands at 611 k-points) on 16 vCPUs (Intel Xeon), summing to 5.0 min.", "BoltzTraP2, band interpolation and Boltzmann transport, 5 runs (12 atoms, 8 bands): from 7 s (30 irreducible k-points) to 14 s (1,221 irreducible k-points) on 4 vCPUs (AMD EPYC), summing to 47 s.", "Together these used 83 vCPU-minutes."]}}